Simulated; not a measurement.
{"formula": "Cs2RbAcCl6", "space_group": "C2/m", "property": "band gap", "method": {"name": "HSE06, without phonons or spin–orbit coupling, but for the values that name the coupling", "program": "dft"}, "notes": ["The change that spin–orbit coupling makes to the gap is from HSE06 made self-consistent with it.", "Coordinates of k are in the reciprocal axes of the conventional cell."], "values": {"band_gap_eV": 6.42, "gap_type": "indirect", "valence_top_at": "zone-boundary point k = (0, 0, 0.5)", "conduction_bottom_at": "Γ", "least_direct_gap_eV": 6.52, "least_direct_gap_at": "Γ", "band_gap_with_spin_orbit_eV": 6.41, "gap_type_with_spin_orbit": "indirect, but nearly direct", "least_direct_gap_with_spin_orbit_eV": 6.44}, "structure": {"cell": {"a": 13.814, "b": 7.978, "c": 8.462, "beta": 123.4}, "sites": [["Cs", "4i", 0.2437, 0, 0.7328], ["Rb", "2a", 0, 0, 0], ["Ac", "2d", 0, 0.5, 0.5], ["Cl", "4i", 0.2702, 0, 0.1621], ["Cl", "8j", 0.0685, 0.2509, 0.3363]], "relaxed_in": "r²SCAN+rVV10", "starting_structure": "a calculated one from the Alexandria database"}, "ground_state": {"method": "r²SCAN+rVV10", "program": "dft", "energy_above_hull_meV_per_atom": 64, "band_gap_eV": 5.65, "band_gap_with_spin_orbit_eV": 5.64, "magnetic_order": "none"}, "notes_on_the_results": {"on_the_method": {"known_error": "In our tests on 19 halides to which it gave over 6 eV, HSE06 was 2 eV narrower than the measured gap on average."}}, "run_times": {"this_property": ["HSE06 single point with band energies, 2 runs (10 atoms, 16 k-points): 12 s (bands at 3 k-points) and 32 s (bands at 1 k-point) on 16 vCPUs.", "HSE06+SOC single point with band energies (10 atoms, 16 k-points, bands at 1 k-point): 6.2 min on 32 vCPUs (Intel Xeon).", "Together these used 3.5 vCPU-hours."]}}